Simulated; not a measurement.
{"formula": "Na3Ca2TaO6", "space_group": "C2/m", "property": "Bader charges", "method": {"name": "r²SCAN, with Bader's analysis of the density", "program": "our DFT code", "known_error": "In our tests on over 100 crystals, our DFT code's and VASP's mean charges of an element differed by 0.01 e in the median, and by about 0.3 e at most, in perchlorates, where our DFT code's match a calculation with all the electrons."}, "notes": ["A Bader charge is not an oxidation state: in a salt it's usually smaller, and in an alloy it also counts how the atoms share the space.", "Our own script averages the atoms' charges, and gives any maximum of the density on a bond between two like atoms of a non-metal or metalloid to those atoms.", "The values leave out spin–orbit coupling.", "The remaining notes are on the crystal's structure and ground state.", "In a wide-gap oxide of Ti, V, Nb, Ta, Mo or W, the gap in r²SCAN is typically 0 to 15% below the measured edge of absorption, by our tests."], "structure": {"cell": {"a": 5.724, "b": 9.915, "c": 5.749, "beta": 109.67}, "sites": [["Na", "2a", 0, 0, 0], ["Na", "4g", 0, 0.3374, 0], ["Ca", "4h", 0, 0.1668, 0.5], ["Ta", "2d", 0, 0.5, 0.5], ["O", "4i", 0.2773, 0, 0.7057], ["O", "8j", 0.2161, 0.3541, 0.712]], "relaxed_in": "r²SCAN", "starting_structure": "a calculated one from the Alexandria database"}, "values": {"mean_charges_e": {"Na": 0.87, "Ca": 1.54, "Ta": 2.94, "O": -1.44}, "mean_basin_volumes_Å3": {"Na": 8.4, "Ca": 11.4, "Ta": 9.2, "O": 16.1}}, "ground_state": {"method": "r²SCAN", "program": "our DFT code", "energy_above_hull_meV_per_atom": 8, "magnetic_order": "none"}, "notes_on_the_results": {"notes": ["The remaining notes are on the crystal's structure and ground state.", "The crystal lies 8 meV per atom above another structure of this formula, a measured one (COD 2011430) in space group Fddd."]}, "run_times": {"this_property": ["Our DFT code, r²SCAN single point with Bader charges (12 atoms, 294 k-points): 31 s on 4 vCPUs (Intel Xeon)."]}}